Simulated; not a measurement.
{"material": "amorphous Si₂₃Ge₁₁Te₆₆", "family": "selector and phase-change alloys", "design": {"base": "Te", "second": "Ge", "second_percent": 11, "third": "Si", "third_percent": 23, "fourth": null, "fourth_percent": 0}, "nominal_atomic_percent": {"Ge": 11.0, "Si": 23.0, "Te": 66.0}, "method": "One cell of this glass, which learned potentials quenched from the melt and DFT then relaxed. One cell's values scatter about the glass's. The melts were cooled under a load, which was chosen to bring six trial glasses near their measured densities. So fast a quench leaves more disorder than a real glass has, and the composition may really crystallise or unmix. VASP then calculated the cells in r²SCAN+rVV10 at one k-point, without spin. A cell counts as relaxed if no force is over 0.15 eV/Å. A learned potential proposes how the ions follow a strain or a field, and directions in which it slides are pinned. That can leave one cell's modulus a fifth too high. The moduli are Voigt's averages, an upper bound. Neighbours are counted within 0.4 Å of the sum of their covalent radii but not across four-membered rings, and their means are over the atoms. The mean bond length averages each kind of bond's median. The formation energy is from the elements' crystals and molecules, whose runs had their own cutoff and k-meshes, with no correction. The electrons' responses are plain r²SCAN's. The spectrum is of independent electrons on a finer mesh, with the empty bands raised by HSE06's shift. Tauc's line is fitted where α is 100,000 to 400,000 per cm. The index is at 1550 nm, from that spectrum alone. The index leaves out the defects' absorption, below the Tauc gap or under 0.25 eV in r²SCAN. A nearly gapless cell's index can be a fifth from the others'.", "check_against_measurements": {"summary": "Against measurements on chalcogenide films and glasses, this method's mean error, and its root-mean-square error in a change, were: density 3% low and 4% (32 cases, and 1 with no value); Young's modulus 14% low and 20% (32 cases); index 7% high and 11% (18 cases); dielectric constant κ 4% high and 24% (8 cases, and 2 with no value); Tauc gap 22% low and 29% (27 cases). Over amorphous materials of all sorts, they were 1% high and 2% for 50 bond lengths, and 1% high and 13% for 53 coordination numbers. Between like materials the Tauc gap did no better than predicting no change. There were too few cases to judge dielectric constant κ. No formation energy or thermal conductivity was compared.", "properties": {"density": {"bar": "met", "least_change_taken_as_resolved": "10%"}, "Young's modulus": {"bar": "missed, with an error in a change of 20%, against a bar of 13% and 44% for predicting no change", "least_change_taken_as_resolved": "22%"}, "refractive index": {"bar": "missed, with an error in a change of 11%, against a bar of 3.5% and 22% for predicting no change", "least_change_taken_as_resolved": "13%"}, "mean bond length": {"bar": "missed, with an error in a change of 2.7% among films, against a bar of 2% and 22% for predicting no change", "least_change_taken_as_resolved": "4%"}, "mean coordination number": {"bar": "missed, with an error in a change of 13% (15% among films), against a bar of 10% and 69% for predicting no change", "least_change_taken_as_resolved": "17%"}}, "failed": {"Tauc gap, between like materials": "an error in a change of 29%, against a bar of 9% and 24% for predicting no change"}}, "atoms_in_the_cell": {"Ge": 11, "Si": 23, "Te": 66}, "density_g_per_cm3": 4.706, "youngs_modulus_gpa": 18.223, "mean_coordination": 2.66, "mean_bond_length_angstrom": 2.565, "formation_energy_ev_per_atom": 0.028, "refractive_index": 3.371, "tauc_gap_ev": 0.905, "bulk_modulus_gpa": 12.722, "shear_modulus_gpa": 7.224, "hse06_gap_between_levels_at_gamma_ev": 0.251, "failures": ["It gave no response to a field. Its gap in r²SCAN is under 0.25 eV, which is too narrow for a finite field."], "structure_from_the_learned_potential": {"cubic_cell_side_angstrom": 15.222, "positions_angstrom": {"Ge": [[0.029, 13.642, 7.459], [9.538, 0.723, 9.562], [5.358, 0.892, 11.378], [8.315, 15.098, 7.541], [2.628, 0.387, 3.69], [10.691, 14.703, 3.475], [2.577, 6.539, 7.997], [0.676, 3.678, 9.854], [13.857, 11.706, 13.671], [4.967, 3.851, 1.015], [0.104, 15.201, 0.8]], "Si": [[2.013, 1.873, 8.954], [2.737, 8.929, 7.837], [9.341, 3.105, 9.927], [7.319, 12.332, 0.316], [14.983, 7.722, 15.001], [0.912, 10.035, 6.903], [5.234, 9.47, 2.01], [4.628, 13.642, 13.642], [8.775, 8.582, 9.161], [14.237, 7.26, 6.087], [12.872, 2.55, 10.387], [8.802, 3.855, 1.995], [11.655, 8.42, 13.326], [3.458, 7.118, 14.944], [10.405, 11.436, 0.095], [5.308, 11.699, 1.363], [14.484, 10.114, 8.553], [14.052, 14.341, 3.815], [6.578, 14.096, 10.713], [2.718, 6.98, 1.92], [9.315, 2.994, 5.723], [11.55, 9.37, 0.256], [5.986, 7.85, 7.701]], "Te": [[1.764, 8.527, 13.724], [13.734, 3.884, 8.418], [0.316, 6.18, 1.715], [7.197, 1.699, 6.069], [3.546, 0.166, 6.106], [13.314, 6.52, 13.526], [1.307, 2.584, 3.32], [14.82, 2.703, 12.008], [6.364, 13.555, 8.272], [0.165, 10.064, 10.902], [1.797, 5.939, 10.399], [14.481, 0.35, 5.944], [13.967, 9.879, 0.852], [4.301, 5.509, 3.097], [11.092, 3.985, 0.892], [6.973, 9.15, 3.693], [12.507, 12.444, 3.899], [1.948, 12.257, 6.373], [11.004, 3.524, 11.781], [6.892, 2.497, 12.755], [8.947, 11.082, 6.291], [6.713, 14.665, 14.723], [8.528, 4.929, 4.258], [3.721, 4.826, 14.037], [9.406, 7.329, 12.853], [13.16, 12.18, 8.086], [3.29, 12.168, 15.149], [11.964, 13.256, 14.699], [10.154, 4.273, 7.822], [5.473, 13.233, 3.405], [4.676, 9.487, 6.315], [3.25, 0.311, 12.764], [12.115, 10.219, 11.65], [10.211, 6.826, 10.284], [4.614, 0.291, 2.049], [8.346, 7.77, 6.798], [13.199, 0.851, 2.168], [7.209, 4.216, 10.647], [10.059, 1.593, 15.105], [9.087, 12.225, 2.125], [10.062, 13.68, 6.16], [12.105, 0.287, 9.529], [8.46, 10.996, 13.729], [1.073, 13.575, 2.775], [1.612, 2.101, 0.624], [14.927, 9.314, 4.826], [5.639, 8.368, 14.959], [8.972, 14.29, 11.451], [9.93, 10.819, 8.958], [12.481, 5.963, 4.802], [1.045, 5.694, 6.026], [7.355, 5.004, 0.358], [4.484, 2.222, 9.339], [4.944, 5.571, 7.438], [11.216, 8.357, 4.14], [0.806, 14.957, 9.605], [10.338, 7.624, 1.645], [8.465, 1.33, 2.167], [6.415, 8.617, 10.094], [13.197, 7.956, 8.273], [5.412, 12.146, 11.775], [11.395, 1.698, 5.226], [2.913, 9.908, 10.124], [2.8, 9.347, 2.777], [0.15, 14.131, 13.737], [2.33, 2.631, 6.543]]}}, "structure_relaxed_by_dft": {"cubic_cell_side_angstrom": 15.156, "positions_angstrom": {"Ge": [[0.05, 13.591, 7.428], [9.42, 0.711, 9.577], [5.302, 0.899, 11.363], [8.21, 15.012, 7.536], [2.617, 0.337, 3.68], [10.681, 14.706, 3.51], [2.572, 6.489, 7.887], [0.686, 3.641, 9.842], [13.626, 11.738, 13.537], [5.0, 3.723, 0.922], [0.107, 15.028, 0.785]], "Si": [[2.033, 1.84, 8.937], [2.736, 8.876, 7.667], [9.227, 3.112, 9.948], [7.243, 12.273, 0.34], [14.964, 7.766, 14.774], [0.893, 9.998, 6.78], [5.266, 9.394, 2.078], [4.533, 13.623, 13.689], [8.799, 8.558, 9.162], [14.143, 7.205, 6.101], [12.776, 2.544, 10.418], [8.834, 3.832, 1.997], [11.599, 8.53, 13.215], [3.496, 7.051, 14.868], [10.339, 11.416, 0.116], [5.285, 11.652, 1.46], [14.477, 10.122, 8.497], [13.978, 14.2, 3.843], [6.468, 13.989, 10.732], [2.663, 6.865, 1.866], [9.259, 3.001, 5.751], [11.559, 9.408, 0.24], [5.998, 7.809, 7.651]], "Te": [[1.88, 8.479, 13.553], [13.657, 3.829, 8.414], [0.223, 6.193, 1.543], [7.134, 1.704, 6.027], [3.567, 0.141, 6.093], [13.307, 6.662, 13.227], [1.229, 2.513, 3.309], [14.738, 2.706, 12.02], [6.255, 13.454, 8.282], [0.357, 10.271, 10.787], [1.802, 5.944, 10.31], [14.442, 0.375, 5.928], [14.004, 9.946, 0.683], [4.086, 5.213, 3.047], [11.149, 3.956, 0.92], [7.053, 8.762, 3.629], [12.426, 12.309, 3.847], [1.931, 12.208, 6.225], [10.922, 3.552, 11.794], [6.889, 2.45, 12.734], [8.811, 10.993, 6.213], [6.666, 14.629, 14.663], [8.435, 4.89, 4.239], [3.78, 4.782, 13.899], [9.372, 7.384, 12.838], [13.084, 12.144, 8.006], [3.223, 12.153, 0.096], [11.794, 13.311, 14.563], [10.027, 4.307, 7.84], [5.482, 13.241, 3.463], [4.735, 9.467, 6.237], [3.17, 0.359, 12.757], [11.987, 10.352, 11.52], [10.263, 6.84, 10.302], [4.624, 0.358, 2.054], [8.371, 7.743, 6.777], [13.169, 0.819, 2.192], [7.154, 4.303, 10.724], [10.042, 1.668, 14.898], [9.004, 12.154, 2.144], [9.933, 13.585, 6.114], [12.012, 0.266, 9.607], [8.391, 10.919, 13.709], [1.046, 13.421, 2.771], [1.632, 2.039, 0.613], [14.759, 9.247, 4.775], [5.642, 8.371, 14.92], [8.88, 14.149, 11.438], [9.828, 10.859, 8.908], [12.311, 5.959, 4.878], [0.953, 5.572, 6.006], [7.342, 5.008, 0.411], [4.48, 2.308, 9.343], [4.961, 5.544, 7.332], [11.056, 8.328, 4.156], [1.01, 14.753, 9.582], [10.422, 7.592, 1.572], [8.582, 1.268, 2.129], [6.425, 8.527, 10.068], [13.283, 7.89, 8.384], [5.306, 12.06, 11.877], [11.333, 1.716, 5.26], [3.021, 10.049, 9.873], [2.823, 9.2, 2.827], [0.213, 13.874, 13.644], [2.316, 2.601, 6.51]]}}, "run_times": ["melt and quench on a learned NEP in LAMMPS, and an anneal on PET-MAD-S 1.6, 6 runs (100 atoms): 646 to 734 s each on 4 vCPUs (Intel Xeon).", "r²SCAN+rVV10 relaxation in VASP, 6 runs (100 atoms): 830 to 2,381 s each on 16 vCPUs (AMD EPYC, Intel Xeon).", "r²SCAN response to a field in VASP, 3 runs (100 atoms): 3,141 to 4,273 s each on 16 vCPUs (AMD EPYC).", "r²SCAN+rVV10 force constants in VASP, 3 runs (100 atoms): 737 to 939 s each on 16 vCPUs (AMD EPYC).", "r²SCAN+rVV10 elastic constants in VASP, 6 runs (100 atoms): 828 to 2,064 s each on 16 vCPUs (AMD EPYC, Intel Xeon).", "HSE06 levels in VASP, 4 runs (100 atoms): 173 to 218 s each on 16 vCPUs (AMD EPYC, Intel Xeon).", "r²SCAN optical spectrum in VASP, 4 runs (100 atoms): 732 to 1,085 s each on 16 vCPUs (AMD EPYC).", "r²SCAN response to a field in VASP, with no result: 398 s on 16 vCPUs (AMD EPYC)."]}